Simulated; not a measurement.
{"formula": "ScN", "space_group": "Fm-3m", "property": "lattice thermal conductivity", "of": {"temperature_K": 600}, "method": {"name": "the phonons' Boltzmann equation with three-phonon, four-phonon and isotope scattering, and wave-like tunnelling between branches, on forces from r²SCAN", "program": "The DFT code, phono3py 4.13 and FourPhonon 1.3, with our own scripts for the force constants", "known_error": "In our test of r²SCAN near 300 K on 44 crystals that are bonded in three dimensions, it lay typically 13% above single crystals' measured values and 50% above polycrystals', and one in ten was off by a factor of 2."}, "notes": ["The conductivity is a mean over directions, for the perfect lattice as it is at 0 K, whether or not that survives to this temperature.", "The force constants were fitted to the forces in 72 randomly displaced supercells, with Born charges found by perturbation theory with r²SCAN.", "The strongest bonds set the cubic forces' share, which says little of a loosely held atom.", "The carriers' medians are weighted by the heat that each mode carries, and that of the free path needn't be the product of the other two. These medians follow whichever modes still carry the heat, so more scattering can raise them.", "Branches are counted from the lowest at each wavevector.", "The phonons' mesh has 9,261 wavevectors, and a listed mode's share of the heat is that of all its equivalent wavevectors together. The modes nearest Γ also stand for the longer waves that the mesh misses, so their shares, and those of the lowest frequencies, depend on the mesh.", "Tunnelling between branches is in the conductivity, and is left out of the shares of the heat and of the medians. Tunnelling isn't calculated again for any figure in grains, with one isotope or without four-phonon scattering.", "The grains' walls are taken to scatter every phonon.", "Wavevectors q are in the reciprocal axes of the conventional cell."], "caution": "The crystal's structure or ground state is in some doubt; see the notes after the results.", "structure": {"cell": {"a": 4.498}, "sites": [["Sc", "4a", 0, 0, 0], ["N", "4b", 0.5, 0.5, 0.5]], "relaxed_in": "r²SCAN", "starting_structure": "a measured one from the Crystallography Open Database"}, "values": {"conductivity_W_per_m_K": 17, "isotopically_pure_conductivity_W_per_m_K": 17, "conductivity_in_100_nm_grains_W_per_m_K": 13, "lattice_thermal_diffusivity_mm2_per_s": 5.2, "isochoric_heat_capacity_MJ_per_m3_K": 3.37, "heat_carriers": {"median_free_path_nm": 16, "median_speed_km_per_s": 5.7, "median_lifetime_ps": 2.1, "percent_of_heat_capacity_that_carries_half_the_heat": 2.1}, "frequency_below_which_heat_is_carried_cm-1": {"50%": 187, "90%": 397}, "percent_of_heat_by_frequency_cm-1": {"0 to 50": 7, "50 to 100": 24, "100 to 150": 12, "150 to 200": 9, "200 to 250": 10, "250 to 300": 13, "300 to 350": 9, "350 to 400": 8, "400 to 450": 5, "over 450": 4}, "percent_of_heat_by_branch": {"1": 15, "2": 32, "3": 41, "4": 4, "5": 6, "6": 2}, "modes_that_carry_the_most_heat": [{"branch": 3, "at": "q = (1/21, 1/21, 1/21)", "equivalent_wavevectors": 8, "frequency_cm-1": 62, "speed_km_per_s": 10, "lifetime_ps": 48, "percent_of_heat": 8.2}, {"branch": 1, "at": "q = (2/21, 0, 0)", "equivalent_wavevectors": 6, "frequency_cm-1": 45, "speed_km_per_s": 6.2, "lifetime_ps": 58, "percent_of_heat": 2.6}, {"branch": 2, "at": "q = (2/21, 0, 0)", "equivalent_wavevectors": 6, "frequency_cm-1": 45, "speed_km_per_s": 6.2, "lifetime_ps": 58, "percent_of_heat": 2.6}, {"branch": 2, "at": "q = (2/21, 2/21, 0)", "equivalent_wavevectors": 12, "frequency_cm-1": 63, "speed_km_per_s": 6.2, "lifetime_ps": 32, "percent_of_heat": 2.4}, {"branch": 3, "at": "q = (2/21, 2/21, 0)", "equivalent_wavevectors": 12, "frequency_cm-1": 100, "speed_km_per_s": 9.8, "lifetime_ps": 12, "percent_of_heat": 2.2}, {"branch": 2, "at": "q = (1/7, 1/21, 1/21)", "equivalent_wavevectors": 24, "frequency_cm-1": 72, "speed_km_per_s": 5.9, "lifetime_ps": 18, "percent_of_heat": 2.1}, {"branch": 3, "at": "q = (1/7, 1/21, 1/21)", "equivalent_wavevectors": 24, "frequency_cm-1": 115, "speed_km_per_s": 9.6, "lifetime_ps": 6.0, "percent_of_heat": 1.9}, {"branch": 2, "at": "q = (4/21, 2/21, 0)", "equivalent_wavevectors": 24, "frequency_cm-1": 98, "speed_km_per_s": 5.8, "lifetime_ps": 16, "percent_of_heat": 1.7}], "heat_capacity_weighted_anharmonic_linewidth_percent_of_frequency": 3.0, "cubic_forces_at_classical_thermal_displacements_percent_of_harmonic": 15, "four_phonon_percent_of_heat_carrying_phonons_scattering": 11, "tunnelling_percent_of_conductivity": 2}, "ground_state": {"method": "r²SCAN", "program": "dft", "energy_above_hull_meV_per_atom": 0, "magnetic_order": "none"}, "notes_on_the_results": {"notes": ["The conductivity would be 13% higher without four-phonon scattering, and 1% lower in the relaxation-time approximation.", "Our own correction for the longest sound waves, which phono3py's mesh samples poorly, gives 8% of the conductivity.", "A separate calculation of its harmonic spectrum, by frozen waves, found no imaginary mode at its own wavevectors.", "The remaining notes are on the crystal's structure and ground state.", "In r²SCAN, a gap as narrow as this crystal's is often half the real one, or less."]}, "run_times": {"this_property": ["Drawing of randomly displaced supercells: 1 s on 4 vCPUs (AMD EPYC).", "r²SCAN single point, 72 runs: from 10 s (18 atoms, 24 k-points) to 43 s (32 atoms, 18 k-points) on 4 vCPUs, summing to 28 min.", "r²SCAN single point, 4 runs (30 atoms): from 10 s (60 k-points) to 21 s (48 k-points) on 16 vCPUs (AMD EPYC), summing to 59 s.", "r²SCAN DFPT permittivity and Born charges with their ground state (2 atoms, 10×10×10 k-mesh, 10×10×10 k-mesh for the field's response in a reduced basis): 16 s on 4 vCPUs (Intel Xeon).", "phono3py and FourPhonon, phonon Boltzmann transport with three-phonon scattering and randomly sampled four-phonon processes, after a fit of force constants to given forces (2 atoms, 9,261 three-phonon q-points): 1.8 min on 16 vCPUs (AMD EPYC).", "Together these used 2.6 vCPU-hours."]}}